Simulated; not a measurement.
{"formula": "AuAsP2O8", "space_group": "C2/m", "property": "lattice thermal conductivity", "of": {"temperature_K": 300}, "method": {"name": "harmonic phonons by finite displacements in r²SCAN", "program": "Our DFT code for the forces and phonopy 4.13 for the interpolation, with our own scripts for the force constants and sums", "known_error": "In our tests of r²SCAN, 11 of 136 crystals with a measured structure had an imaginary mode, and in 7 crystals whose lowest mode was at 20i to 73i cm⁻¹, VASP's lay within 9 cm⁻¹ of it."}, "notes": ["Wavevectors q are in the reciprocal axes of the conventional cell.", "The values leave out spin–orbit coupling.", "The remaining notes are on the crystal's structure and ground state.", "In our tests on compounds of Rh, Ir, Pd, Pt or Au with oxygen or a halogen, the gap in r²SCAN was typically 30 to 50% narrower than HSE06's, which may itself be too wide.", "With spin–orbit coupling a gap in r²SCAN is usually too narrow, so it needn't be nearer the real one than the gap without."], "structure": {"cell": {"a": 7.888, "b": 5.004, "c": 8.444, "beta": 99.98}, "sites": [["Au", "2a", 0, 0, 0], ["As", "2c", 0, 0, 0.5], ["P", "4i", 0.3206, 0, 0.3192], ["O", "4i", 0.2163, 0, 0.4584], ["O", "4i", 0.2267, 0, 0.1517], ["O", "8j", 0.0585, 0.2512, 0.6552]], "relaxed_in": "r²SCAN", "starting_structure": "a calculated one from the Alexandria database"}, "values": {"conductivity_W_per_m_K": null}, "ground_state": {"method": "r²SCAN", "program": "our DFT code", "energy_above_hull_meV_per_atom": 49, "magnetic_order": "none"}, "notes_on_the_results": {"notes": ["No conductivity was calculated, since the Boltzmann equation needs every phonon to be real.", "There are imaginary modes at 6 of the 6 wavevectors that were calculated. The lowest calculated mode is 99i cm⁻¹ at the zone-boundary point q = (1, 0, 0). It has 98% of its kinetic energy on O. O moves furthest. So the crystal would distort at 0 K, unless zero-point motion prevents it. Heat can make such a structure stable, which harmonic phonons can't show."]}, "run_times": {"this_property": ["Our DFT code, r²SCAN single point, 27 runs (12 atoms, 144 k-points): 26 to 61 s each on 4 vCPUs (Intel Xeon), summing to 19 min.", "Our DFT code, r²SCAN single point, 74 runs (24 atoms, 72 k-points): 8 to 40 s each on 16 vCPUs, summing to 23 min.", "Our DFT code, r²SCAN DFPT permittivity and Born charges with their ground state (12 atoms, 96 k-points, further k-points of its own for the field's response): 25 s on 16 vCPUs (Intel Xeon).", "phonopy, phonon spectrum and thermal properties from given force constants (12 atoms): 9 s on 4 vCPUs (Intel Xeon).", "phonopy, phonon density of states from given force constants (12 atoms): 4 s on 4 vCPUs (Intel Xeon).", "Together these used 7.7 vCPU-hours."]}}